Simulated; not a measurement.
{"formula": "Ni2VTeSe2", "space_group": "P2_1/m", "property": "band gap", "method": {"name": "HSE06, without phonons or spin–orbit coupling", "program": "dft", "known_error": "In our tests HSE06 left no gap in two magnets that are measured to have one of about 1 eV or more."}, "notes": ["The calculation keeps the crystal's symmetry, so it could miss a gap that needs orbitals or charges to order, or atoms to pair.", "The remaining notes are on the crystal's structure and ground state.", "Without a U, r²SCAN+rVV10 can turn an insulating sulfide or selenide with moments into a metal, as r²SCAN did GaV₄S₈ in our tests, though most such metals had no gap in HSE06 either.", "r²SCAN+rVV10 can give a metal moments that are too large, or that the real one lacks, and can choose the wrong order."], "structure": {"cell": {"a": 7.121, "b": 3.47, "c": 9.901, "beta": 106.9}, "sites": [["Ni", "2e", 0.0545, 0.25, 0.4345], ["Ni", "2e", 0.5931, 0.25, 0.0884], ["V", "2e", 0.2179, 0.25, 0.6966], ["Te", "2e", 0.5968, 0.25, 0.8295], ["Se", "2e", 0.7227, 0.25, 0.4857], ["Se", "2e", 0.9319, 0.25, 0.1863]], "relaxed_in": "r²SCAN+rVV10", "starting_structure": "a calculated one from the Open Quantum Materials Database"}, "values": {"band_gap_eV": 0.0}, "ground_state": {"method": "r²SCAN+rVV10", "program": "dft", "energy_above_hull_meV_per_atom": 77, "band_gap_eV": 0.0, "band_gap_with_spin_orbit_eV": 0.0, "magnetic_order": "antiferromagnetic"}, "run_times": {"this_property": ["HSE06 single point with band energies, 2 runs (24 atoms, 30 k-points, bands at 13 k-points, spin-polarised): 2.5 to 3.0 min each on 32 vCPUs (Intel Xeon).", "PBEsol+U single point, 6 runs (24 atoms, 6 k-points, spin-polarised): 13 to 27 s each on 4 vCPUs, summing to 2.0 min.", "PBEsol+U search for the lowest filling of the orbitals (24 atoms, 6 k-points, spin-polarised, light settings): 53 s on 4 vCPUs (AMD EPYC).", "Together these used 3.1 vCPU-hours."]}}